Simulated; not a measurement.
{"formula": "TiSnO4", "space_group": "I4_1md", "property": "core-level shift in X-ray photoemission", "of": {"line": "Sn 3d", "reference": "white tin, in space group 141"}, "method": {"name": "r²SCAN without spin–orbit coupling, with a core electron taken out of one atom in a supercell of 48 atoms, and the valence electrons relaxed (ΔSCF). Our own script subtracts the reference crystal's result", "program": "VASP 6.6.1, with our DFT code and pydefect 0.10.1 for a charged supercell's images", "known_error": "In our tests on 16 lines of oxides with a gap, 11 shifts were 0.4 to 1.5 eV above the measured ones, by 1.1 on average, and the others, which were Ti's and those of the narrow-gap Bi₂O₂Se, were up to 0.8 below them."}, "notes": ["The hole leaves the supercell charged. The screening part includes a correction of +0.48 eV for its periodic images, with the electrons' permittivity of 5.1 to 5.8 that our DFT code gives in r²SCAN.", "Counted from the valence band's top, as the known error's measurements of such crystals are too, a shift tells as much of that top as of the atom's charge. Counted from the Fermi level, as most spectra are, the line would lie higher by up to that top's real distance from the conduction band. The top is r²SCAN's, whose error differs between kinds of state, so a small shift between two crystals with unlike tops may be the functional's.", "A positive shift is a higher binding energy than the reference's. The initial-state part is from the level's depth in the ground state, and the screening part is positive where the hole is screened less well than in the reference. Satellites, vibrations and surfaces are left out.", "The level's depth is from the crystal's own cell, and the screening part from two runs of the supercell with the same settings, with the hole and without. There the hole's atom is a species of its own, and the others may have softer PAW files.", "The reference was calculated at its measured structure.", "The remaining notes are on the crystal's structure and ground state.", "The gap in r²SCAN is typically 20 to 30% too narrow, by our tests."], "values": {"binding_energy_from_the_valence_band_top_eV": 484.55, "binding_energy_shift_eV": -0.35, "initial_state_part_eV": -1.98, "screening_part_eV": 1.62, "counted_from": "the valence band's top", "reference_counted_from": "the Fermi level"}, "structure": {"cell": {"a": 6.618, "c": 6.177}, "sites": [["Ti", "4a", 0, 0, 0], ["Sn", "4a", 0, 0, 0.4978], ["O", "8b", 0, 0.1932, 0.7589], ["O", "8b", 0, 0.1965, 0.2363]], "relaxed_in": "r²SCAN", "starting_structure": "a calculated one from the Alexandria database"}, "ground_state": {"method": "r²SCAN", "program": "our DFT code", "energy_above_hull_meV_per_atom": 49, "magnetic_order": "none"}, "notes_on_the_results": {"notes": ["The remaining notes are on the crystal's structure and ground state.", "Another structure of this formula, one from the Materials Project in space group Cmmm, lies 24 meV per atom below the crystal."]}, "run_times": {"this_property": ["Our DFT code, r²SCAN DFPT permittivity and Born charges with their ground state (12 atoms, 5×5×5 k-mesh, further k-points of its own for the field's response): 10 s on 16 vCPUs (AMD EPYC).", "pydefect, image-charge correction: 3 s on 4 vCPUs (AMD EPYC).", "Its runs, timed or not, include those on its reference."]}}